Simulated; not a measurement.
{"material": "Fm-3m Cu(111) on Im-3m W(111)", "family": "joints between two conductors", "design": {"substrate": "W", "film": "Cu", "fit": 1}, "method": "One abrupt interface between two stoichiometric slabs in vacuum, at 0 K, with the film strained to the substrate. Indices are on the axes of each space group's standard setting. Each crystal was relaxed beforehand in r²SCAN+rVV10 in VASP. The learned potential PET-MAD ranked its faces and endings, and with D3 chose the arrangement, and but for magnetic metals and some other magnets set the film's thinning and inner displacements and each slab's far face, which DFT holds as they are. r²SCAN+rVV10 in our DFT code (PAW, 480 eV, dipole correction) relaxed up to 6 Å on each side of the interface, and the same atoms of each slab alone, for up to three pairs of endings. The values are those of the pair with the highest work of separation less the cost of its two cuts, which is the potential's less what the bare slabs gain in DFT.", "check_against_measurements": {"summary": "The works were compared with published values for 30 pairs. The 6 pairs of solid elements, whose values rest on estimated surface energies, were 0.27 J/m² off (root mean square), but the 24 of a metal on a carbide, nitride or boride, mostly measured as liquid drops and then raised by 28% (the median by which the solid metals' calculated surface energies exceed their liquids' measured surface tensions), were 1.3 J/m² too high on average, and their differences hardly beat predicting none (1.15 against 1.26 J/m²). The work functions of 41 faces, nearly all of elements, were 0.31 eV off, and 0.11 eV too low on average. Works between other compounds, and the distance, are unchecked. About a fifth of the library was added after this comparison: most of its magnets, ordered alloys and semimetals, every crystal of over 24 atoms, and those with Pr, Nd or a noble gas.", "properties": {"work of separation": {"bar": "missed, with an error in a change of 1.18 J/m², against a bar of 0.45 and 1.44 for predicting no change", "least_change_taken_as_resolved": "1.45 J/m²"}, "contact potential": {"bar": "missed, with an error in a change of 0.41 eV, against a bar of 0.30 and 0.82 for predicting no change", "least_change_taken_as_resolved": "0.45 eV"}}}, "warnings": ["Nothing tests how far the two crystals would react in time, or whether this interface could be grown. Other faces, endings or oxygen contents can give very different values."], "substrate": {"formula": "W", "space_group": "Im-3m", "lattice_lengths_A": [3.159, 3.159, 3.159], "face": "(111)", "cells_in_the_ending": 1, "outer_planes_before_relaxing": "W, W at 0.9 Å, W at 1.8 Å, W at 2.7 Å", "bare_work_function_eV": 4.25}, "film": {"formula": "Cu", "space_group": "Fm-3m", "lattice_lengths_A": [3.569, 3.569, 3.569], "face": "(111)", "cells_in_the_ending": 1, "outer_planes_before_relaxing": "Cu, Cu at 2.1 Å", "note": "The lattice lengths are the unstrained crystal's, and the bare levels the strained film's.", "bare_work_function_eV": 4.84}, "fit": "3 cells of Cu(111) on 1 of W(111), with [11-2] along [10-1], in 17.3 Å² and 31 atoms; the film is strained by +2.2% and +2.2% in the plane and −1.4% along its normal", "values": {"work_of_separation_J_per_m2": 3.67, "shortest_distance_across_A": 2.39, "contact_potential_eV": 0.58}, "standard_errors": {}, "definitions": {"work_of_separation_J_per_m2": "The energy to part the interface into two relaxed slabs, with the film still strained.", "shortest_distance_across_A": "The shortest distance between an atom of the substrate and one of the film.", "contact_potential_eV": "The film's work function less the substrate's, on the bare faces that join."}, "search": ["the learned potential PET-MAD, with D3's dispersion, relaxed 32 placings, and has a work of separation of 4.01 J/m² for this one"], "other_endings": [], "bonding": "shortest distance across 2.39 Å (Cu–W, the film's atom first); contacts within 1.17 times their covalent radii and 0.7 Å of both atoms' shortest: Cu–W 63.6 per nm² at 2.39–3.31 Å", "structure": {"cell_A": [[4.467, 0.0, 0.0], [-2.234, 3.869, 0.0], [0.0, 0.0, 35.84]], "symbols": "W W W W W W W W W W W W W Cu Cu Cu Cu Cu Cu Cu Cu Cu Cu Cu Cu Cu Cu Cu Cu Cu Cu", "substrate_atoms": 13, "positions_from_the_learned_potential_A": [[-2.23, 3.87, 6.62], [2.24, 1.29, 7.35], [0.0, 2.57, 8.14], [-2.23, 3.87, 9.11], [2.24, 1.29, 10.02], [0.0, 2.58, 10.93], [0.0, 0.0, 11.85], [2.23, 1.29, 12.77], [-0.0, 2.58, 13.68], [4.46, 0.0, 14.59], [2.23, 1.29, 15.52], [-0.01, 2.59, 16.44], [-0.01, 0.02, 17.16], [-1.46, 3.15, 29.22], [-0.71, 1.86, 27.23], [0.03, 3.15, 25.22], [-1.47, 3.17, 23.23], [-0.76, 1.93, 21.26], [0.01, 3.04, 19.06], [3.01, 0.57, 29.22], [1.52, 3.14, 27.23], [0.03, 0.57, 25.22], [3.01, 0.56, 23.22], [1.49, 3.07, 21.19], [-0.0, 0.64, 19.48], [0.78, 1.86, 29.22], [1.52, 0.57, 27.23], [2.27, 1.86, 25.22], [0.79, 1.85, 23.21], [1.61, 0.56, 21.18], [2.23, 1.47, 18.21]], "relaxed_positions_A": [[-2.23, 3.87, 6.62], [2.24, 1.29, 7.35], [0.0, 2.57, 8.14], [-2.23, 3.87, 9.11], [2.24, 1.29, 10.02], [0.0, 2.58, 10.93], [0.0, 0.0, 11.85], [2.24, 1.29, 12.78], [-0.0, 2.58, 13.68], [4.46, 0.01, 14.59], [2.23, 1.29, 15.52], [-0.01, 2.6, 16.44], [-0.02, 0.04, 17.14], [-1.46, 3.1, 29.25], [-0.72, 1.81, 27.26], [0.03, 3.11, 25.25], [-1.46, 3.14, 23.24], [-0.74, 1.89, 21.27], [-0.0, 3.01, 19.05], [3.01, 0.52, 29.25], [1.52, 3.1, 27.26], [0.03, 0.53, 25.25], [3.02, 0.53, 23.23], [1.51, 3.05, 21.21], [-0.0, 0.59, 19.47], [0.77, 1.81, 29.25], [1.52, 0.52, 27.26], [2.26, 1.82, 25.25], [0.79, 1.81, 23.22], [1.62, 0.54, 21.18], [2.22, 1.49, 18.27]], "largest_force_eV_per_A": 0.024}, "run_times": ["structure search with the learned potential PET-MAD and D3 (31 atoms): 76 s on 16 vCPUs (AMD EPYC).", "r²SCAN+rVV10 relaxation of a slab in our DFT code, 3 runs (13 to 31 atoms): 13 to 47 s each on 16 vCPUs (AMD EPYC).", "r²SCAN+rVV10 single point of a slab in our DFT code, 3 runs (13 to 31 atoms): 9 to 64 s each on 16 vCPUs (AMD EPYC, Intel Xeon)."]}